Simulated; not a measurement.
{"formula": "Nb2GaC", "space_group": "P6_3/mmc", "property": "optical response and colour of a metal", "method": {"name": "r²SCAN", "program": "dft", "known_error": "In our tests on 21 metals, its reflectance near 633 nm missed the measured one by 4 percentage points in the median, but by 19 to 28 in copper, TiN and AuAl₂, and in an earlier test by 38 in VN."}, "notes": ["The spectrum is that of independent particles, without local fields or spin–orbit coupling. The free electrons' damping isn't calculated, but taken as 0.1 eV. The transitions between bands are smeared by 0.1 eV, and their lifetimes, which would smooth peaks and dips, are left out.", "A reflectance is a flat surface's at normal incidence, and the colour is that of its mirror reflection in daylight. They and ε are means over polarisations. The film is free-standing and has that mean ε, and the sunlight is AM1.5G. The sphere is far smaller than the wavelength, and a value for a range is a mean over photon energy. The dip is the lowest clear local minimum from 390 to 750 nm, and its place is only rough.", "The lowest plasmon is taken as the first energy at which ε₁ rises through zero with an ε₂ under 2, or under 5 if that zero is sharp. The strongest peak of energy loss can lie far higher. Over 8 eV ε₁ often grazes zero, so the plasmon can be many eV wide, and another zero could have counted. Its energy hasn't been tested against measurement."], "values": {"unscreened_plasma_energy_of_free_electrons_eV": 4.57, "least_unscreened_plasma_energy_over_polarisations_eV": 2.99, "polarisation_of_plasmon_and_onset": "across c", "lowest_plasmon_eV": 19.94, "interband_onset_eV": null, "reflectance_percent": {"450 nm": 48, "550 nm": 48, "633 nm": 47, "650 nm": 47}, "permittivity_at_633_nm": {"ε1": 8.8, "ε2": 17}, "dip_in_reflectance": {"wavelength_nm": 620, "reflectance_percent": 47}, "interband_ε2": {"0.5 eV": 25, "0.75 eV": 30, "1 eV": 26, "1.25 eV": 24, "1.5 eV": 16, "2 eV": 17, "3 eV": 24, "5 eV": 13}, "colour_CIELAB": {"L*": 75, "a*": -1, "b*": -1, "C*": 1}, "sunlight_absorbed_by_an_opaque_piece_percent": 47, "daylight_through_a_10_nm_film_percent": 23, "width_of_hyperbolic_range_eV": 0.0, "absorption_of_a_small_sphere_in_water_um2_per_um3": {"400 to 700 nm": 10, "700 to 1350 nm": 5.9}, "mean_interband_ε2_from_800_to_2500_nm": 24}, "structure": {"cell": {"a": 3.139, "c": 13.551}, "sites": [["Nb", "4f", "1/3", "2/3", 0.59], ["Ga", "2c", "1/3", "2/3", 0.25], ["C", "2a", 0, 0, 0]], "relaxed_in": "r²SCAN", "starting_structure": "a calculated one from the Materials Project"}, "ground_state": {"method": "r²SCAN", "program": "dft", "energy_above_hull_meV_per_atom": 0, "magnetic_order": "none"}, "notes_on_the_results": {"notes": ["The free electrons' plasma energy is 4.57 eV (5.2 across c and 3.0 along c). The plasmon is given for light polarised across c, where the crystal conducts best. That polarisation's ε₁ first rises through zero at 1.54 eV, but with an ε₂ of 18 that is too damped to count as a plasmon. The lowest zero that is sharp, or has little loss, is the plasmon at 19.94 eV.", "Up to 8 eV, the mean ε₂ of the transitions between bands has local peaks of 24 at 3.0 eV and 13 at 5.3 eV. For light polarised across c, the ε₂ of the transitions between bands is already over 1 at 0.3 eV, the lowest energy that is looked at, so no onset is given. A clear window, in which it stays under 1 just above the plasmon, is looked for only where the plasmon lies under 5 eV.", "At 633 nm, depending on the polarisation, it reflects 46% across c and 48% along c, a contrast of 2 points.", "The absorption of a small sphere of it in water has no strong, clear peak between 0.5 and 5 eV, but rises to 34 μm² per μm³ by 5 eV. The sphere's plasmon needs ε₁ near −3.5 and a small ε₂.", "From 5.33 eV to 6.80 eV, ε₁ is negative for one polarisation and positive for another, and that is the widest of several such stretches. But to count as hyperbolic it has to be larger in size than ε₂ in both, and no such range is 0.05 eV wide. Within that stretch it comes nearest at 5.64 eV, where ε is −3.4 + 12i across c and 3.9 + 11i along c."]}, "run_times": {"this_property": ["r²SCAN single point with independent-particle optics (8 atoms, 784 k-points, 56 empty bands): 8.4 min on 4 vCPUs (AMD EPYC)."]}}